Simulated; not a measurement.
{"formula": "Sc4RuGa3", "space_group": "P4/mmm", "property": "plasma frequency and Fermi velocity", "method": {"name": "r²SCAN", "program": "The DFT code and BoltzTraP2 26.3.1", "known_error": "In our tests on 28 metals, its plasma frequencies missed the measured ones by 13% in the median and were mostly too high, most of all in the magnets Fe and FeSn, at 1.7 and 2.6 times the measured."}, "notes": ["BoltzTraP2 interpolated the bands from 156 irreducible k-points. The sums over the Fermi surface are at 300 K, without spin–orbit coupling. The plasma frequency is Drude's, unscreened. All electrons are taken to have one mean free path λ, which isn't calculated. Correlations that make electrons heavier are left out."], "structure": {"cell": {"a": 3.29, "c": 13.37}, "sites": [["Sc", "2g", 0, 0, 0.1125], ["Sc", "2g", 0, 0, 0.3693], ["Ru", "1c", 0.5, 0.5, 0], ["Ga", "1d", 0.5, 0.5, 0.5], ["Ga", "2h", 0.5, 0.5, 0.2385]], "relaxed_in": "r²SCAN", "starting_structure": "a calculated one from the Alexandria database"}, "values": {"plasma_frequency_eV": 3.34, "rms_fermi_velocity_1e5_m_per_s": 4.82, "resistivity_times_mean_free_path_1e-16_ohm_m2": 24.1, "lowest_plasma_frequency_eV": 3.15, "highest_plasma_frequency_eV": 3.43, "resistivity_times_mean_free_path_along_best_axis_1e-16_ohm_m2": 22.6, "resistivity_times_mean_free_path_along_worst_axis_1e-16_ohm_m2": 28.0}, "ground_state": {"method": "r²SCAN", "program": "dft", "energy_above_hull_meV_per_atom": 11, "magnetic_order": "none"}, "notes_on_the_results": {"notes": ["The plasma frequency is 3.43 eV in the ab plane and 3.15 along c, with a root mean square of 3.34. On their own k-mesh, these sums have 0.33 states per eV and atom at the Fermi level.", "The resistivity times λ is 22.6 × 10⁻¹⁶ Ω m² in the ab plane and 28.0 along c, with a harmonic mean of 24.1."]}, "run_times": {"this_property": ["r²SCAN single point with band energies, 2 runs (8 atoms, 288 k-points): 16 s (bands at 70 k-points) and 20 s (bands at 156 k-points) on 4 vCPUs (AMD EPYC).", "r²SCAN single point with band energies (8 atoms, 288 k-points, bands at 320 k-points): 16 s on 16 vCPUs (AMD EPYC).", "BoltzTraP2, band interpolation and Boltzmann transport, 2 runs (8 atoms, 7 bands): 6 s (70 irreducible k-points) and 7 s (156 irreducible k-points) on 4 vCPUs (Intel Xeon).", "Together these used 7.5 vCPU-minutes."]}}